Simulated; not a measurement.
{"formula": "C14H14AgClN4O6", "space_group": "C2/c", "property": "band gap", "method": {"name": "HSE06, without phonons or spin–orbit coupling, but for the values that name the coupling", "program": "dft", "known_error": "In our tests on 80 compounds of Cu or Ag, HSE06 missed the measured gap by 0.35 eV on average, and was usually too narrow."}, "structure": {"cell": {"a": 23.24, "b": 5.054, "c": 13.561, "beta": 108.56}, "sites": [["Ag", "4a", 0, 0, 0], ["C", "8f", 0.0779, 0.4927, 0.4951], ["C", "8f", 0.1074, 0.2929, 0.6563], ["C", "8f", 0.1212, 0.31, 0.0299], ["C", "8f", 0.1514, 0.4848, 0.6975], ["C", "8f", 0.158, 0.3115, 0.1329], ["C", "8f", 0.1913, 0.4513, 0.807], ["C", "8f", 0.2395, 0.1661, 0.5379], ["O", "8f", 0.0335, 0.2573, 0.1997], ["O", "8f", 0.0423, 0.0727, 0.8272], ["O", "8f", 0.2015, 0.2267, 0.8453], ["N", "8f", 0.0709, 0.2976, 0.5576], ["N", "8f", 0.2164, 0.3285, 0.3585], ["H", "8f", 0.0481, 0.4889, 0.4153], ["H", "8f", 0.101, 0.1333, 0.705], ["H", "8f", 0.1255, 0.1607, 0.9755], ["H", "8f", 0.1921, 0.1601, 0.1617], ["H", "8f", 0.196, 0.2426, 0.5407], ["H", "8f", 0.2031, 0.1464, 0.3275], ["H", "8f", 0.2334, 0.0386, 0.0117], ["Cl", "4e", 0, 0.0922, 0.25]], "relaxed_in": "r²SCAN+rVV10", "starting_structure": "a measured one from the Crystallography Open Database"}, "values": {"band_gap_eV": 3.61, "gap_type": "direct", "valence_top_at": "Γ", "conduction_bottom_at": "Γ", "least_direct_gap_eV": 3.61, "band_gap_with_spin_orbit_eV": 3.59}, "ground_state": {"method": "r²SCAN+rVV10", "program": "dft", "energy_above_hull_meV_per_atom": 424, "band_gap_eV": 2.45, "magnetic_order": "none"}, "notes_on_the_results": {"notes": ["The gap with spin–orbit coupling is HSE06's, less the 0.02 eV that the coupling takes from the gap in r²SCAN on this structure.", "The remaining notes are on the crystal's structure and ground state.", "Its volume ends 6% smaller than in the measured structure from which it began. The calculation leaves out thermal and zero-point expansion."]}, "run_times": {"this_property": ["HSE06 single point with band energies (80 atoms, 15 k-points, bands at 6 k-points): 42 s on 32 vCPUs (AMD EPYC).", "r²SCAN single point, 2 runs (80 atoms): 8 s (15 k-points) and 21 s (60 k-points) on 16 vCPUs (AMD EPYC).", "r²SCAN single point with band energies, 2 runs (80 atoms, 15 k-points): 18 s (bands at 59 k-points) and 18 s (bands at 32 k-points) on 16 vCPUs (AMD EPYC).", "r²SCAN+SOC single point with band energies (80 atoms, 15 k-points, with a search for the band edges over many further k-points): 34 s on 16 vCPUs (AMD EPYC).", "Together these used 49 vCPU-minutes.", "Of these, the runs added for a study of the band edges with spin–orbit coupling (methods run: r²SCAN, r²SCAN+SOC) used 26 vCPU-minutes.", "A calculation may also rest on runs that weren't added for it."]}}